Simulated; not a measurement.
{"formula": "Rb2KCrF6", "space_group": "I4/m", "property": "refractive index and optical absorption", "method": {"name": "r²SCAN+U by independent particles, moved to HSE06's gap, without excitons, local fields, phonons or spin–orbit coupling", "program": "dft", "known_error": "We have no test on magnets, and in our tests on 54 other crystals with direct gaps over 1.2 eV, it missed the refractive index measured below the gap by 3% on average."}, "notes": ["In a magnet one shift for all transitions is crude, and those within an ion's own shell, which colour many such crystals, are missing.", "The onsets share the error of HSE06's gap. In our tests on 44 magnetic insulators of 3d metals, HSE06 missed the measured gap, mostly an edge of absorption, by 0.7 eV on average, and was usually too wide.", "Coordinates of k are in the reciprocal axes of the conventional cell.", "The remaining notes are on the crystal's structure and ground state.", "In our tests on five chlorides and bromides, the gap in r²SCAN with a U was up to 1.5 eV too narrow. We have tested no fluoride, whose gap may be several eV too narrow.", "r²SCAN+U can choose the wrong magnetic order, or give one to a crystal that really has none."], "caution": "The crystal's structure or ground state is in some doubt; see the notes after the results.", "structure": {"cell": {"a": 13.723, "c": 8.883}, "sites": [["Rb", "4d", 0, 0.5, 0.25], ["Rb", "16i", 0.1062, 0.2124, 0.2255], ["K", "2a", 0, 0, 0], ["K", "8h", 0.237, 0.4129, 0], ["Cr", "2b", 0, 0, 0.5], ["Cr", "8h", 0.0951, 0.6962, 0], ["F", "4e", 0, 0, 0.2846], ["F", "8h", 0.0386, 0.3463, 0], ["F", "8h", 0.0522, 0.8284, 0], ["F", "8h", 0.1375, 0.5648, 0], ["F", "8h", 0.228, 0.7413, 0], ["F", "8h", 0.3743, 0.5624, 0], ["F", "16i", 0.0958, 0.6991, 0.2169]], "relaxed_in": "r²SCAN+U (U = 1 eV on Cr)", "starting_structure": "a calculated one from the Materials Project"}, "values": {"refractive_index_at_long_wavelengths": 1.46, "electronic_permittivity": 2.14, "refractive_index_at_589_nm": 1.47, "birefringence_at_long_wavelengths": 0.001, "birefringence_at_589_nm": 0.001, "abbe_number": 88, "onset_of_direct_absorption_at_1_per_μm_eV": 8.53, "onset_above_band_gap_eV": 2.69, "onset_of_direct_absorption_at_10_per_μm_eV": 8.75, "direct_absorption_at_589_nm_per_μm": 0, "efficiency_of_an_ideal_solar_cell_0.5_μm_thick_by_direct_absorption_percent": 0.0}, "ground_state": {"method": "r²SCAN+U", "program": "dft", "energy_above_hull_meV_per_atom": 0, "magnetic_order": "ferromagnetic", "kind_of_order_is_decided_in_this_method": false}, "notes_on_the_results": {"notes": ["Every transition is moved up by 1.76 eV, which makes the least direct gap 5.84 eV, as in HSE06. That is also its band gap.", "The transition across r²SCAN+U's least direct gap, at the zone-boundary point k = (1, 0, 0), is forbidden or nearly so: its Kane energy 2|p|²/m is under 0.01 eV. The first transition at that point whose mean Kane energy is 1 eV or more lies 2.97 eV higher.", "Direct absorption that is under 1 per μm, but can still matter in a thick piece, begins at the least direct gap of 5.84 eV.", "The polarisations' onsets lie close together: their spread, from where one reaches 1 per μm to where all do, is 0.03 eV.", "Up to 13 eV, the mean ε₂, smoothed by 0.1 eV, has peaks of 1.6 at 8.9 eV, 3.0 at 10.1 eV and 2.1 at 11.4 eV.", "The remaining notes are on the crystal's structure and ground state.", "The magnetic order is undecided, since the lowest states are too close to rank with confidence.", "The gap depends on the order: in r²SCAN+U and on the same k-points, another state, with opposed spins and no net moment, has a gap that is 0.07 eV wider."]}, "run_times": {"this_property": ["HSE06 single point with band energies (50 atoms, 2×2×2 k-mesh, bands at 1 k-point, spin-polarised): 66 s on 32 vCPUs (Intel Xeon).", "r²SCAN+U single point with independent-particle optics (50 atoms, 48 k-points, 12-point k-mesh for the optics, 408 bands, k·p interpolation between the k-points, spin-polarised): 2.4 min on 16 vCPUs (Intel Xeon).", "r²SCAN+U single point with independent-particle optics (50 atoms, 48 k-points, 1 k-point for the optics, 118 empty bands, spin-polarised): 2.0 min on 16 vCPUs (Intel Xeon).", "Together these used 1.8 vCPU-hours."]}}